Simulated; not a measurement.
{"material": "amorphous Hf₀.₆Ca₀.₄O₁.₃₇N₀.₁₅ on 4H-SiC", "family": "amorphous insulators on GaN and silicon carbide", "design": {"channel": "4H-SiC", "host": "Hf", "guest": "Ca", "share": 0.4, "nitrogen": 0.1}, "what": "one cell of amorphous Hf₀.₆Ca₀.₄O₁.₃₇N₀.₁₅", "formula": "Ca16Hf24N6O55", "method": "Quenched from the melt with the learned potential PET-MAD, which also gave the vibrations, and relaxed with its cell in r²SCAN (our DFT code). The gap with vibrations is from one snapshot, so its difference from the gap at rest is noisy. A gap is at Γ. It passes over one filled level for every 20 anions, and up to as many empty ones that are spread over fewer than ten atoms. The optical permittivity is from r²SCAN in VASP.", "check_against_measurements": {"summary": "Barriers for holes were compared with 18 photoemission values from three groups, mostly of simple oxides on GaN. A change of insulator within one group's values was 0.63 eV off, against 1.03 eV for predicting no change, but among the metal oxides alone it was hardly better than predicting no change. Barriers for electrons failed the same check (1.6 eV off, no better than no change), and oxynitrides, the interface's own dipole and the other properties are unchecked.", "properties": {"barrier for holes": {"bar": "missed, with an error in a change of 0.63 eV, where 0.5 was allowed and predicting no change gives 1.03", "least_change_taken_as_resolved": "0.65 eV"}}, "failed": {"barrier for electrons": "an error in a change of 1.63 eV, against a bar of 0.50 and 1.60 for predicting no change"}}, "known_limit": "Against 12 measured cases on GaN and SiC, ten of this method's conduction edges were within about 0.8 eV, as often high as low. MgO's was about 3 eV too low, and that of an oxide of Al and Ti 1.5 eV too high. So a change in the barrier for electrons between insulators was no better than predicting none.", "caveats": ["By our own rule, a cell is partly crystallised if its cations' strongest Bragg peak is over half a perfect crystal's. Glassy ones have 0.15 to 0.4 of it, and some lie between.", "The hybrid's gaps of these glasses can miss those of real films by about 2 eV either way. Silica's is 9.9 eV against a measured 8.9 (Afanas'ev and Stesmans, 2000), and MgO's barriers on GaN are 2.3 eV for holes and 0.1 for electrons, against a measured 1.2 and 2.8 (Supardan and colleagues, 2019)."], "quench_ps": 14.1, "partly_crystallised": false, "density_g_cm3": 6.467, "optical_permittivity_zz": 3.827, "gap_ev": {"r2scan": 3.483, "hse06": 4.326, "dielectric_dependent_pbe0": 5.153, "dielectric_dependent_pbe0_with_vibrations": 5.206}, "cations": {"Ca": {"anions_around": 5.938, "median_bond_angstrom": 2.389}, "Hf": {"anions_around": 5.583, "median_bond_angstrom": 2.076}}, "largest_force_left_ev_angstrom": 0.043, "structure_from_learned_potential": {"lattice_angstrom": [[11.455, 0.0, 0.0], [0.0, 11.455, 0.0], [0.0, 0.0, 11.455]], "sites_fractional": [["Ca", 0.3305, 0.7934, 0.8491], ["Ca", 0.1836, 0.2077, 0.1234], ["O", 0.2099, 0.9258, 0.7286], ["Hf", 0.9327, 0.7022, 0.0367], ["Hf", 0.3354, 0.5092, 0.8206], ["O", 0.2803, 0.7431, 0.2586], ["O", 0.9648, 0.5665, 0.9334], ["Hf", 0.3655, 0.0004, 0.0423], ["O", 0.986, 0.0767, 0.429], ["O", 0.4662, 0.5609, 0.4871], ["Ca", 0.7028, 0.3943, 0.2237], ["N", 0.3203, 0.9789, 0.2173], ["O", 0.5015, 0.4268, 0.7423], ["Hf", 0.8332, 0.8711, 0.8381], ["Hf", 0.6812, 0.1088, 0.3601], ["Ca", 0.696, 0.863, 0.1065], ["Hf", 0.6096, 0.0059, 0.7936], ["Hf", 0.6044, 0.8873, 0.5353], ["O", 0.5498, 0.272, 0.9281], ["O", 0.9583, 0.2096, 0.9529], ["Ca", 0.369, 0.4264, 0.3254], ["O", 0.7156, 0.9836, 0.9344], ["O", 0.408, 0.293, 0.4749], ["O", 0.6619, 0.43, 0.5661], ["O", 0.7365, 0.2056, 0.4917], ["Hf", 0.8409, 0.2053, 0.8243], ["O", 0.4872, 0.9672, 0.6515], ["N", 0.799, 0.0443, 0.2276], ["Ca", 0.2368, 0.6463, 0.0776], ["O", 0.6795, 0.5742, 0.7881], ["Hf", 0.1506, 0.701, 0.3624], ["Hf", 0.6145, 0.4312, 0.8971], ["N", 0.8973, 0.5062, 0.6374], ["Hf", 0.8947, 0.6362, 0.2849], ["Hf", 0.9057, 0.146, 0.1198], ["O", 0.2256, 0.5438, 0.4166], ["O", 0.5888, 0.7192, 0.2137], ["O", 0.4704, 0.5392, 0.9336], ["N", 0.3813, 0.2142, 0.7243], ["Hf", 0.0494, 0.2353, 0.3813], ["Hf", 0.4307, 0.837, 0.2319], ["O", 0.0557, 0.0529, 0.1055], ["O", 0.2379, 0.8857, 0.9982], ["O", 0.2584, 0.4704, 0.6488], ["Hf", 0.5743, 0.56, 0.6484], ["O", 0.7801, 0.7444, 0.968], ["O", 0.983, 0.8432, 0.9551], ["O", 0.0623, 0.8601, 0.3626], ["O", 0.9304, 0.3669, 0.4187], ["O", 0.4153, 0.6475, 0.7036], ["Ca", 0.8407, 0.7038, 0.5537], ["O", 0.6823, 0.1574, 0.747], ["Ca", 0.8408, 0.0605, 0.598], ["Hf", 0.8559, 0.5659, 0.7922], ["O", 0.6444, 0.4827, 0.0582], ["O", 0.2219, 0.7518, 0.519], ["Hf", 0.5006, 0.5824, 0.1097], ["O", 0.5267, 0.9574, 0.1183], ["O", 0.2732, 0.0917, 0.5548], ["Ca", 0.0704, 0.4814, 0.5407], ["O", 0.8875, 0.7314, 0.743], ["O", 0.9956, 0.264, 0.2065], ["O", 0.8633, 0.5366, 0.1546], ["O", 0.9958, 0.6334, 0.4278], ["O", 0.4492, 0.9739, 0.8722], ["O", 0.5473, 0.5054, 0.2766], ["O", 0.9113, 0.0289, 0.7888], ["Ca", 0.909, 0.3979, 0.0272], ["Hf", 0.318, 0.6107, 0.5575], ["Hf", 0.3396, 0.0384, 0.7231], ["Hf", 0.3752, 0.2435, 0.9025], ["O", 0.3853, 0.1766, 0.0719], ["O", 0.8613, 0.7936, 0.2149], ["O", 0.0598, 0.6789, 0.1848], ["O", 0.2707, 0.3754, 0.9129], ["N", 0.7102, 0.9011, 0.6989], ["O", 0.4183, 0.7391, 0.0744], ["O", 0.8956, 0.2469, 0.67], ["O", 0.2381, 0.6303, 0.8805], ["O", 0.7724, 0.2594, 0.0872], ["Ca", 0.6018, 0.1545, 0.0837], ["Ca", 0.5596, 0.2625, 0.6121], ["Ca", 0.1438, 0.8956, 0.1719], ["Hf", 0.5888, 0.6447, 0.376], ["O", 0.265, 0.1028, 0.8984], ["O", 0.2114, 0.2386, 0.3125], ["O", 0.5893, 0.2193, 0.2694], ["O", 0.7581, 0.6045, 0.3836], ["N", 0.7713, 0.921, 0.454], ["O", 0.1188, 0.2926, 0.5328], ["Ca", 0.0949, 0.9982, 0.8988], ["Ca", 0.1513, 0.9406, 0.532], ["O", 0.3517, 0.5079, 0.1494], ["Ca", 0.3818, 0.1224, 0.3511], ["Hf", 0.8957, 0.938, 0.3346], ["Hf", 0.826, 0.3649, 0.5576], ["Hf", 0.2841, 0.2691, 0.5853], ["O", 0.4997, 0.8031, 0.4025], ["O", 0.7924, 0.382, 0.8582], ["O", 0.6374, 0.7045, 0.555], ["O", 0.5484, 0.0302, 0.4331]]}, "structure_after_r2scan": {"lattice_angstrom": [[11.606, 0.275, -0.284], [0.275, 11.468, -0.027], [-0.284, -0.027, 11.375]], "sites_fractional": [["Ca", 0.3735, 0.775, 0.8812], ["Ca", 0.1469, 0.2144, 0.0898], ["O", 0.199, 0.9577, 0.7098], ["Hf", 0.9361, 0.6949, 0.0484], ["Hf", 0.3457, 0.501, 0.8162], ["O", 0.2825, 0.7353, 0.2514], ["O", 0.9625, 0.5552, 0.947], ["Hf", 0.3566, 0.0102, 0.0507], ["O", 0.9824, 0.0789, 0.4231], ["O", 0.4657, 0.5752, 0.4835], ["Ca", 0.7311, 0.3938, 0.2649], ["N", 0.3152, 0.9725, 0.2173], ["O", 0.5098, 0.4249, 0.7322], ["Hf", 0.8285, 0.8702, 0.8509], ["Hf", 0.6852, 0.1101, 0.3617], ["Ca", 0.6905, 0.854, 0.1107], ["Hf", 0.6082, 0.0194, 0.7911], ["Hf", 0.6112, 0.8953, 0.5325], ["O", 0.5342, 0.2689, 0.9228], ["O", 0.9781, 0.234, 0.9653], ["Ca", 0.3904, 0.4413, 0.3333], ["O", 0.6968, 0.9634, 0.9353], ["O", 0.4022, 0.2959, 0.4675], ["O", 0.6639, 0.4355, 0.5639], ["O", 0.7401, 0.2101, 0.4918], ["Hf", 0.8514, 0.206, 0.8421], ["O", 0.4909, 0.9652, 0.6475], ["N", 0.791, 0.0378, 0.2216], ["Ca", 0.2449, 0.6242, 0.0747], ["O", 0.6769, 0.5773, 0.7972], ["Hf", 0.1545, 0.703, 0.3552], ["Hf", 0.6169, 0.4133, 0.8955], ["N", 0.8998, 0.5101, 0.6455], ["Hf", 0.896, 0.6374, 0.2991], ["Hf", 0.8901, 0.1316, 0.1124], ["O", 0.2281, 0.5452, 0.4168], ["O", 0.5933, 0.7094, 0.213], ["O", 0.4851, 0.5319, 0.933], ["N", 0.3559, 0.2158, 0.7246], ["Hf", 0.0274, 0.2391, 0.3728], ["Hf", 0.4275, 0.8267, 0.2247], ["O", 0.0407, 0.0495, 0.1099], ["O", 0.2498, 0.8845, 0.9879], ["O", 0.2623, 0.4719, 0.6451], ["Hf", 0.5785, 0.5662, 0.6527], ["O", 0.7832, 0.7414, 0.9755], ["O", 0.9884, 0.8332, 0.9692], ["O", 0.0677, 0.8651, 0.3465], ["O", 0.9115, 0.3798, 0.4198], ["O", 0.4211, 0.6467, 0.7064], ["Ca", 0.8435, 0.7115, 0.566], ["O", 0.6851, 0.1627, 0.7467], ["Ca", 0.8367, 0.0634, 0.6121], ["Hf", 0.8525, 0.5628, 0.8017], ["O", 0.6617, 0.4492, 0.0654], ["O", 0.2322, 0.7617, 0.5116], ["Hf", 0.5186, 0.565, 0.1128], ["O", 0.5145, 0.9398, 0.1114], ["O", 0.2814, 0.0986, 0.5302], ["Ca", 0.0686, 0.4882, 0.5447], ["O", 0.8807, 0.729, 0.7572], ["O", 0.9235, 0.2679, 0.212], ["O", 0.8686, 0.5372, 0.1688], ["O", 0.0053, 0.6497, 0.4392], ["O", 0.4402, 0.017, 0.8666], ["O", 0.5675, 0.5018, 0.2877], ["O", 0.9064, 0.0284, 0.8168], ["Ca", 0.8824, 0.3991, 0.0386], ["Hf", 0.3194, 0.6163, 0.558], ["Hf", 0.3409, 0.0403, 0.7002], ["Hf", 0.3635, 0.2327, 0.9089], ["O", 0.3968, 0.1789, 0.0859], ["O", 0.8626, 0.7896, 0.2195], ["O", 0.0645, 0.6683, 0.19], ["O", 0.2798, 0.3822, 0.916], ["N", 0.7148, 0.9132, 0.6972], ["O", 0.4213, 0.7174, 0.0706], ["O", 0.897, 0.2438, 0.6781], ["O", 0.2568, 0.6302, 0.8763], ["O", 0.7653, 0.1958, 0.9994], ["Ca", 0.5966, 0.1508, 0.0791], ["Ca", 0.5635, 0.2697, 0.602], ["Ca", 0.1419, 0.8889, 0.1559], ["Hf", 0.5957, 0.6479, 0.382], ["O", 0.2348, 0.1206, 0.9398], ["O", 0.1709, 0.2322, 0.2905], ["O", 0.621, 0.2321, 0.2579], ["O", 0.7653, 0.6122, 0.3945], ["N", 0.7753, 0.9259, 0.4529], ["O", 0.1115, 0.2972, 0.522], ["Ca", 0.1028, 0.9833, 0.884], ["Ca", 0.1518, 0.9559, 0.5087], ["O", 0.3745, 0.4971, 0.1496], ["Ca", 0.3635, 0.1249, 0.3423], ["Hf", 0.8963, 0.9376, 0.3333], ["Hf", 0.8287, 0.3679, 0.5691], ["Hf", 0.2782, 0.2772, 0.5738], ["O", 0.5082, 0.8119, 0.3928], ["O", 0.7917, 0.3863, 0.8549], ["O", 0.6401, 0.7101, 0.5601], ["O", 0.5515, 0.0461, 0.4331]]}, "run_times": ["r²SCAN and HSE06 on the channel's crystal in our DFT code (8 atoms): 8 s on 16 vCPUs (Intel Xeon).", "melt, quench and vibrations of the glass with PET-MAD, 6 runs (101 atoms): 1,464 to 1,918 s each on 4 vCPUs (AMD EPYC).", "r²SCAN relaxation of the glass in our DFT code, 6 runs (101 atoms): 268 to 666 s each on 16 vCPUs (Intel Xeon).", "levels of the glass in our DFT code, once with HSE06 and twice with dielectric-dependent PBE0, 6 runs (101 atoms): 669 to 1,122 s each on 16 vCPUs (Intel Xeon).", "melt and quench of the insulator on the channel with PET-MAD, 10 runs (280 atoms): 559 to 4,342 s each on 16 vCPUs (AMD EPYC, Intel Xeon).", "r²SCAN relaxation of the stack in our DFT code, 10 runs (376 atoms): 267 to 807 s each on 16 vCPUs (Intel Xeon)."]}